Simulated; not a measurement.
{"property": "binding of a point defect to a dislocation", "host": "SiC", "host_structure": "zinc-blende", "dislocation": "90° Shockley partial", "burgers_vector": "1/6⟨112⟩, 1.78 Å long", "line": "⟨110⟩", "glide_plane": "{111}", "core": "C core", "form": "glide set, with the double-period reconstruction", "defect": "Mo in place of Si", "series": ["Substitutes for Si, and its vacancy, at the 90° Shockley partial (C core; double period) in 3C-SiC, by defect", "Mo in place of Si at the dislocations of 3C-SiC, by dislocation"], "definition": "The defect's energy in the perfect crystal less that at its best place found at the core, each over the same cell without it, so that a positive value means attraction. The defect is defined by the atoms added and removed, and may take any shape. The main value has the Fermi level at the middle of each method's own gap, and on each side the charge that HSE06 makes stable there, among those found. The cores' own bands keep their filling.", "cell": "A periodic cell of 576 atoms, 12.3 Å long along the line, has two straight dislocations of opposite sign, joined by a ribbon of intrinsic stacking fault. Each lies 15 Å from the nearest other, and the cell was strained to cancel its mean stress, except along the line. The two cores are chemically unlike. One dislocation takes the defect.", "method": "Plane-wave PAW DFT in our DFT code, at 0 K, with no vibrations or spin–orbit coupling. Every run has a cutoff of 330 eV (the middle of its fade, and below the program's default for many elements) and Gaussian smearing of 0.01 eV. r²SCAN relaxed the structures, at its own lattice. The values in HSE06 and a dielectric-dependent r²SCAN hybrid (15.3% exact exchange, which is 1/ε∞ in r²SCAN) are single points on those. Each supercell's energy follows our DFT code's search for lower electronic states, magnetic ones included. The reference is a perfect supercell of 576 atoms with the same length along the line. Forces are under 0.02 eV/Å, at the k-point (¼, ¼, ¼). Charged cells have Kumagai and Oba's correction, with r²SCAN's static permittivity (a mean of 9.8), and the two cells are aligned by the potential at the atoms farthest from the cores. A charge counts only where our own test finds its carriers bound to the defect, and not spread through the cell or along a core. A carrier that only a hybrid's own relaxation would trap is missed.", "search": "At the core the learned potential PET-MAD made 65 relaxations, from unlike sites and from random leaps. At each charge of the main search another learned potential relaxed 45 starts. DFT relaxed 18 structures: the lowest of those and some sites picked for their strain or bonding, and at other charges its own lowest and some with a bond opened. The perfect crystal was searched likewise, with 4 in DFT.", "known_errors": "This kind of calculation missed its small check against measurements. In Si, r²SCAN binds neutral O 44% and neutral B 90% more strongly than measured, and neutral Au 53% more weakly, though measurements average over sites. A weaker check of sites, mostly against images of nitride alloys, passed with 9 of 10: in eight cases in GaN, AlN and diamond (four from one experiment) r²SCAN puts the solute on the observed side of the core, as its size alone would, and in GaN it picks the dislocation that gathers more Al, but not the one that gathers more Mg. Binding energies in other hosts, and the charge levels, are unchecked. In 15 repeats, a cell with 1.8 times the atoms changed r²SCAN's binding by 0.025 eV (3%) on average, and by up to 0.08 eV (20%) for a charged dopant in GaAs. In 5, a longer line changed it by 0.016 eV (1%) on average. In 29 random cases, two searches from different seeds, one twice as wide and neither with exchanges of atoms, gave main values within 0.05 eV in 25. For a vacancy and an interstitial in SiC they differed by 0.6 and 0.7 eV (19 and 66%). In 6 cases the energy at some charge differed by over 0.1 eV, so the other charges and the levels are less sure. On 67 bindings in 14 semiconductors, r²SCAN in VASP differed by 0.024 eV (2%) on average, and at most by 0.18 eV (43%), for Cu in InP. That leaves out five in which VASP ended in another spin state, and those in which it gave no value. In 58 tests of r²SCAN, PBEsol and RPBE on small cells, these settings gave forces within 0.5% of those at 600 eV with the default cores.", "charge": {"at_the_core": 0, "in_the_perfect_crystal": 1}, "binding_energy_eV": {"r²SCAN": 1.66, "HSE06": 1.3, "dielectric-dependent r²SCAN hybrid": 1.49}, "agreement": "All find attraction. They span 0.36 eV, or 24% of their mean size.", "by_charge": {"+2": {"r²SCAN at the core": "4 C at 1.91–2.03 Å, 0.0 μB, but not stable while the clean core is neutral, so the core itself may hold these carriers", "r²SCAN in the perfect crystal": "4 C at 1.95 Å, 0.0 μB"}, "+1": {"r²SCAN at the core": "4 C at 1.95–2.14 Å, 1.0 μB", "r²SCAN in the perfect crystal": "4 C at 1.99 Å, 1.0 μB", "binding_eV": {"r²SCAN": 1.17, "HSE06": 1.13}}, "0": {"r²SCAN at the core": "3 C at 1.82–2.25 Å, 0.0 μB", "r²SCAN in the perfect crystal": "4 C at 2.03 Å, 2.0 μB", "binding_eV": {"r²SCAN": 1.74, "HSE06": 1.45}}, "−1": {"r²SCAN at the core": "2 C at 1.82–2.08 Å, 1.0 μB", "r²SCAN in the perfect crystal": "not calculated"}, "−2": {"r²SCAN at the core": "leaves electrons in a band", "r²SCAN in the perfect crystal": "leaves electrons in a band"}}, "charge_levels": {"about": "Transitions between the charges that count, in eV above the perfect crystal's valence edge, so with no shallow, hydrogen-like ones. HSE06 has only the charges that r²SCAN makes stable in or near its gap, at the core or in the crystal. The core's are given only within the window in which the clean core stays neutral, as judged by the clean array's bands and by opening a bond to trap two carriers.", "r²SCAN": {"crystal's_gap": 1.72, "in_the_perfect_crystal": {"+2/+1": 0.38, "+1/0": 0.94}, "window": [0.52, 1.72], "at_the_core": {"0/−1": 1.6}, "binding_eV_with_the_Fermi_level_at_the_window's_ends": [1.32, 1.86]}, "HSE06": {"crystal's_gap": 2.23, "in_the_perfect_crystal": {"+2/+1": 0.61, "+1/0": 1.27}, "window": [0.55, 2.23], "at_the_core": {"+1/0": 0.95, "0/−1": 1.91}, "binding_eV_with_the_Fermi_level_at_the_window's_ends": [1.07, 1.77]}}, "by_place": {"about": "r²SCAN's binding at each unlike place that it relaxed, with the charge 0 there and in the perfect crystal.", "columns": ["x from the core's middle (Å)", "y", "the clean site's volume (% over the crystal's)", "nearest atoms", "binding (eV)"], "rows": [[0.0, 0.6, 5.1, "3 C at 1.82–2.25 Å, with 0 μB, for 2 in the crystal", 1.74], [0.2, 0.6, 4.4, "4 C at 1.83–2.26 Å, with 0 μB, for 2 in the crystal", 1.69], [1.8, 3.0, 6.6, "4 C at 2.04–2.12 Å", 0.94], [3.0, 0.6, 6.8, "4 C at 2.00–2.12 Å", 0.89], [-8.8, -6.9, 0.2, "4 C at 2.03–2.04 Å", 0.02, "between the dislocations"], [-1.7, -4.5, -4.6, "4 C at 1.99–2.02 Å", -0.55]]}, "structures_in_r²SCAN": {"about": "Of the main states. Atoms are given in Å from the guest, with z along the line, and at the core y normal to {111}. The crystal's nearest neighbours are 1.89 Å apart. A Löwdin charge depends on its basis, and suits only a comparison of the two places.", "clean_core": {"period_ang": 6.16, "in_6.16_ang_of_line": {"rings_of_3_4_5_or_7_atoms": {"5": 4, "7": 8}, "atoms_without_their_four_usual_neighbours": {"C bonded to 1 C and 3 Si": 4}}, "shortest_and_longest_bonds_ang": {"Si–C": [1.82, 2.01], "C–C": [1.68, 1.69]}, "least_and_greatest_bond_angle_deg": [92, 136]}, "at_the_core": {"ang_from_the_core's_middle": 0.6, "side": "away from the extra half-plane (stretched)", "clean_site's_Voronoi_volume_percent_over_the_crystal's": 5.1, "clean_site's_neighbours": {"C": 4}, "electron's_potential_energy_at_the_clean_site_over_the_far_atoms'_eV": -0.18, "nearest_atoms": "3 C at 1.82–2.25 Å", "ang_off_its_site": 0.43, "host_atoms_that_moved_over_0.3_bonds": 1, "Lowdin_charge_e": 1.05, "moment_added_to_the_cell_muB": 0.0, "atoms": ["Mo 0.00 0.00 0.00", "C 0.10 -0.79 -1.63", "C 0.14 1.98 -0.16", "C -2.13 -0.71 -0.22", "C -0.52 -0.82 2.09", "C 2.33 -0.63 -0.14", "Si -0.78 2.50 1.43", "Si -0.01 -2.59 1.53", "Si 0.07 -2.64 -1.68", "Si -0.78 2.54 -1.75", "Si -2.94 -0.01 1.27", "Si 0.58 0.06 -3.17", "Si 2.02 2.56 -0.18", "Si 0.67 0.00 3.21", "C 0.87 -3.16 -0.09", "Si -2.75 -0.02 -1.85"]}, "in_the_perfect_crystal": {"nearest_atoms": "4 C at 1.99 Å", "ang_off_its_site": 0.0, "host_atoms_that_moved_over_0.3_bonds": 0, "Lowdin_charge_e": 1.1, "moment_added_to_the_cell_muB": 1.0, "guest's_Hirshfeld_moment_muB": 0.74, "charge_correction_eV": 0.11, "atoms": ["Mo 0.00 0.00 0.00", "C -1.89 -0.64 0.00", "C -0.03 1.99 0.00", "C 0.96 -0.68 -1.61", "C 0.96 -0.68 1.61", "Si -0.01 0.01 3.11", "Si -0.01 0.01 -3.11", "Si 1.81 2.54 0.00", "Si -1.79 -2.55 0.00", "Si 2.72 0.01 1.55", "Si 0.90 -2.57 -1.55", "Si -0.91 2.55 1.57", "Si -2.71 0.01 -1.57", "Si 2.72 0.01 -1.55", "Si 0.90 -2.57 1.55", "Si -2.71 0.01 1.58", "Si -0.91 2.55 -1.58"]}}, "run_times": ["r²SCAN relaxation of the host alone in the dipole's cell, with a search for lower electronic states, in our DFT code (576 atoms): 19 s on one H100.", "a search of a defect's sites and shapes, with the learned potential PET-MAD, 2 runs (576 atoms): 318 to 386 s each on 16 vCPUs (AMD EPYC).", "r²SCAN relaxation of the defect in the dipole's cell, with a search for lower electronic states, in our DFT code, 18 runs (576 atoms): 30 to 112 s each on one H100.", "relaxations with a learned potential, and not DFT, 9 runs (576 atoms): 5 to 12 s each on one shared H100.", "r²SCAN relaxation of the host after the guest has left, in the dipole's cell, with a search for lower electronic states, in our DFT code, 2 runs (576 atoms): 19 to 21 s each on one H100.", "HSE06 single point of the defect in the dipole's cell, with a search for lower electronic states, in our DFT code, 4 runs (576 atoms): 37 to 80 s each on one H100.", "HSE06 single point of the host alone in the dipole's cell, with a search for lower electronic states, in our DFT code (576 atoms): 29 s on one H100.", "r²SCAN relaxation of carriers that the clean core traps, in the dipole's cell, with a search for lower electronic states, in our DFT code, 2 runs (576 atoms): 24 to 63 s each on one H100.", "dielectric-dependent r²SCAN hybrid single point of the defect in the dipole's cell, with a search for lower electronic states, in our DFT code (576 atoms): 86 s on one H100.", "dielectric-dependent r²SCAN hybrid single point of the host alone in the dipole's cell, with a search for lower electronic states, in our DFT code (576 atoms): 43 s on one H100.", "r²SCAN relaxation of the host alone in the perfect supercell, with a search for lower electronic states, in our DFT code (576 atoms): 245 s on 16 vCPUs (AMD EPYC).", "r²SCAN relaxation of the defect in the perfect supercell, with a search for lower electronic states, in our DFT code, 4 runs (576 atoms): 24 to 80 s each on one H100.", "HSE06 single point of the defect in the perfect supercell, with a search for lower electronic states, in our DFT code, 3 runs (576 atoms): 34 to 55 s each on one H100.", "HSE06 single point of the host alone in the perfect supercell, with a search for lower electronic states, in our DFT code (576 atoms): 29 s on one H200.", "dielectric-dependent r²SCAN hybrid single point of the defect in the perfect supercell, with a search for lower electronic states, in our DFT code (576 atoms): 76 s on one H100.", "dielectric-dependent r²SCAN hybrid single point of the host alone in the perfect supercell, with a search for lower electronic states, in our DFT code (576 atoms): 36 s on one H200."]}